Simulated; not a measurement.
{"formula": "La2CuIrO6", "space_group": "P-1", "property": "magnetic ground state among collinear orders", "method": {"name": "r²SCAN+U (U = 3 eV on Cu)", "program": "dft", "known_error": "It can choose the wrong order, or give one to a crystal that really has none, and on three antiferromagnets of divalent Cu in our tests, r²SCAN with a U made the strongest coupling 1.3 to 1.9 times the measured one. Its competing phases and elements may have used any of our builds. Put on one zero, their energies agreed within 0.13 meV per atom in nine of ten, but about one magnetic run in fifty ended in another state."}, "notes": ["The moments are spins alone, and a site's is that within a sphere whose radius is about 0.4 of its atom's shortest bond. That holds only a third to three quarters of a 4d or 5d ion's spin.", "A label such as Cu1 counts that element's sites, in the structure's order.", "The values with spin–orbit coupling rest on a further run, with no atom moved and the spins started along c. All the others leave it out.", "The ground state's two gaps alone don't show whether spin–orbit coupling has inverted the bands.", "The magnetic orders were compared without spin–orbit coupling, which is strong on Ir, and can change which is lowest."], "caution": "Some of these results are doubtful; see the notes after them.", "values": {"magnetic_order": "ferromagnetic", "kind_of_order_is_decided_in_this_method": false, "net_moment_μB_per_formula_unit": 2.0, "magnetisation_T": 0.18, "site_moments_μB": {"Cu1": 0.59, "Cu2": 0.59, "Ir1": 0.53, "Ir2": 0.54, "O1": 0.15, "O2": 0.03, "O3": 0.06, "O4": 0.13, "O5": 0.1, "O6": 0.16}, "spin_polarisation_at_fermi_level_percent": -100, "whole_band_gap_of_the_insulating_spin_eV": 2.54, "with_spin_orbit": {"sizes_of_spin_moments_μB": {"Cu": 0.6, "Ir": 0.46, "O": {"from": 0.03, "to": 0.15}}, "net_spin_moment_μB_per_formula_unit": 1.84}, "without_it_on_the_same_k_points": {"sizes_of_spin_moments_μB": {"Cu": 0.59, "Ir": 0.53, "O": {"from": 0.03, "to": 0.16}}, "net_spin_moment_μB_per_formula_unit": 2.0}, "list_of_orders": [{"order": "parallel spins", "energy_meV_per_magnetic_atom": 0}, {"order": "spins opposed in none of the Cu1–Ir1 pairs at 3.81 Å, none of the Cu2–Ir2 pairs at 3.81 Å, none of the Cu1–Ir2 pairs at 3.94 Å, all at 4.23 Å and all of the Cu1–Cu1 pairs at 5.56 Å", "energy_meV_per_magnetic_atom": 2.5}, {"order": "spins opposed in none of the Cu1–Ir1 pairs at 3.81 Å, none of the Cu2–Ir2 pairs at 3.81 Å, half of the Cu1–Ir2 pairs at 3.94 Å, none at 4.23 Å and half of the Cu1–Cu1 pairs at 5.56 Å", "energy_meV_per_magnetic_atom": 10.8}, {"order": "Cu opposed to Ir (spins opposed in all of the Cu1–Ir1 pairs at 3.81 Å, all of the Cu2–Ir2 pairs at 3.81 Å, all of the Cu1–Ir2 pairs at 3.94 Å, all at 4.23 Å and none of the Cu1–Cu1 pairs at 5.56 Å) (0.4 μB on Ir)", "energy_meV_per_magnetic_atom": 33}]}, "structure": {"cell": {"a": 5.557, "b": 5.997, "c": 7.627, "alpha": 90.16, "beta": 89.57, "gamma": 93.97}, "sites": [["La", "2i", 0.0124, 0.4334, 0.25], ["La", "2i", 0.4774, 0.9367, 0.2495], ["Cu", "1a", 0, 0, 0], ["Cu", "1h", 0.5, 0.5, 0.5], ["Ir", "1b", 0, 0, 0.5], ["Ir", "1e", 0.5, 0.5, 0], ["O", "2i", 0.0924, 0.973, 0.75], ["O", "2i", 0.1749, 0.7164, 0.4505], ["O", "2i", 0.2161, 0.6853, 0.0421], ["O", "2i", 0.3022, 0.1958, 0.4532], ["O", "2i", 0.3094, 0.2004, 0.0466], ["O", "2i", 0.4092, 0.466, 0.7491]], "relaxed_in": "r²SCAN+U (U = 3 eV on Cu)", "starting_structure": "a calculated one from the Open Quantum Materials Database"}, "ground_state": {"method": "r²SCAN+U", "program": "dft", "energy_above_hull_meV_per_atom": 22}, "notes_on_the_results": {"notes": ["By their coarse meshes of k-points, the list's energies can be several meV off.", "The polarisation is averaged over about 0.1 eV, and is negative since it favours the minority spin.", "The magnetic order is undecided, since the lowest states are too close to rank with confidence. One of them has opposed spins and no net moment, and the values are for another. The pairs that O bridges at over 140° are Cu–O–Ir at 3.81 to 4.23 Å (147 to 153°).", "This is the lowest state found from 35 collinear starts. The list's distances and energies, per Cu or Ir atom, are from rougher runs with fewer k-points, on the structure relaxed from parallel spins. With the two compared states relaxed and with the full k-points, the best other state lies 1.8 meV per Cu or Ir atom higher. The list leaves out further states, from +11.2 up.", "The electrons with a U may settle in several states, and this is the lowest that a search found in this cell.", "It is a half-metal, with its gap in the majority spin.", "The crystal comes out as a metal with its U, which suits insulators: a U favours moments, and an order of charges or orbitals that would open a gap can be missed."]}}